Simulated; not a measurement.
{"formula": "Ti2Cr", "space_group": "Cmcm", "property": "orbital make-up of the electronic states", "method": {"name": "r²SCAN, with Löwdin's projections of the states", "program": "our DFT code", "known_error": "In our tests on 61 crystals, our DFT code and VASP agreed within 0.05 eV on a centre and 1 point on a share nine times in ten, but another choice of orbitals often changes a share by 10 to 60% of itself, and typically moves a centre by 0.1 eV, or by 0.3 for an early metal's d and 0.7 for a metal's p."}, "notes": ["Our DFT code projects the states on free atoms' orbitals, made orthogonal by Löwdin's method, and our own script averages over energy, so counts and shares are approximate.", "A shell's centre is the mean energy of the middle 80% of its filled states, over all its element's atoms, and its marks are the means around their 10% and 90% points. Its count includes its share of the bonds, so a formally empty shell has one too.", "Energies are from the Fermi level, and states are counted down to −17 eV. A shell may have gaps between its marks, so its centre is a mean and needn't be a level. Weight in a distant band can pull a mark far out, and the centre too.", "Densities of states are of both spins, and are converged to about 5%, except beside narrow peaks and in dips. Those at the Fermi level are averaged over about 0.1 eV, so beside a steep edge they take in its tail.", "The rest of the states lies in shells that aren't named, such as most elements' outer s, or in no orbital, as between the atoms. Most metals' empty p shells aren't projected on, so their neighbours' counts and shares take in part of that weight.", "The remaining notes are on the crystal's structure and ground state.", "r²SCAN puts the magnetic metals Cr, Fe and Co too low in energy beside many of their compounds, so one that has been made can seem unstable, most of all where that element is among its competing phases.", "r²SCAN can give a metal moments that are too large, or that the real one lacks, and can choose the wrong order.", "r²SCAN's large moments on Cr made several metals' volumes over 5% too large in our tests."], "caution": "The crystal's structure or ground state is in some doubt; see the notes after the results.", "structure": {"cell": {"a": 3.19, "b": 13.687, "c": 4.512}, "sites": [["Ti", "4c", 0, 0.086, 0.25], ["Ti", "4c", 0, 0.7509, 0.25], ["Cr", "4c", 0, 0.4206, 0.25]], "relaxed_in": "r²SCAN", "starting_structure": "a calculated one from the Open Quantum Materials Database"}, "values": {"filled_shells": {"Ti 3d": {"electrons_per_atom": 2.9, "centre_eV": -1.43, "lower_mark_eV": -3.0, "upper_mark_eV": -0.4}, "Cr 3d": {"electrons_per_atom": 4.9, "centre_eV": -2.47, "lower_mark_eV": -3.2, "upper_mark_eV": -1.2}}, "states_at_the_fermi_level_per_eV_per_atom": 0.72, "mean_states_per_eV_per_atom_in_ranges_from_the_fermi_level": {"−1.5 to 0 eV": 1.09, "−0.3 to 0 eV": 0.73, "0 to 0.3 eV": 0.91, "0 to 1.5 eV": 1.42}, "shares_at_the_fermi_level_percent": {"Ti 3d": 65, "Cr 3d": 19, "the rest": 16}, "states_at_the_fermi_level_per_eV_per_atom_of_its_element": {"Ti 3d": 0.7, "Cr 3d": 0.41}}, "ground_state": {"method": "r²SCAN", "program": "our DFT code", "energy_above_hull_meV_per_atom": 78, "magnetic_order": "antiferromagnetic"}, "notes_on_the_results": {"notes": ["Within 1.5 eV of the Fermi level the density of states, per eV and atom and averaged over about 0.1 eV, is highest (1.82) at +1.05 eV. Within 1.5 eV of the Fermi level it is lowest (0.71) at −0.05 eV.", "The remaining notes are on the crystal's structure and ground state.", "In its magnetic order, a distortion strains the crystal by up to 0.5% and shifts atoms by up to 0.04 Å, which is averaged out in the structure that is given."]}, "run_times": {"this_property": ["Our DFT code, r²SCAN single point with density of states (12 atoms, 240 k-points, 1,650-point k-mesh for the density of states, spin-polarised): 95 s on 16 vCPUs (Intel Xeon)."]}}